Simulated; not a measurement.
{"formula": "Sr5Sb3", "space_group": "P6_3/mcm", "property": "phonon-limited electrical resistivity", "method": {"name": "An attempt at harmonic phonons and their coupling to each spin's electrons by linear response in PBEsol, without spin–orbit coupling, and then at the Boltzmann equation with the spins held as they came out, whose result our own script scales to the converged plasma energies", "program": "dft"}, "notes": ["Magnons and disorder of the spins are left out. They add to the resistivity and mix the two spins' currents, the more so the nearer the ordering temperature is, which isn't calculated here.", "The second relaxation and the linear response have no dispersion forces.", "These numbers are for spins that are held in order, which can itself make directions differ. If the real crystal orders only below 300 K, or not at all, then at 300 K its current isn't polarised, and any disordered moments may scatter more than the phonons do.", "It's in PBEsol since we don't run r²SCAN's linear response on magnets."], "caution": "Some of these results are doubtful; see the notes after them.", "structure": {"cell": {"a": 9.525, "c": 7.377}, "sites": [["Sr", "4d", "1/3", "2/3", 0], ["Sr", "6g", 0.2533, 0, 0.25], ["Sb", "6g", 0.6102, 0, 0.25]], "relaxed_in": "r²SCAN+rVV10", "starting_structure": "a calculated one from the Materials Project"}, "values": {"resistivity_300K_microohm_cm": null}, "ground_state": {"method": "r²SCAN+rVV10", "program": "dft", "energy_above_hull_meV_per_atom": 0, "magnetic_order": "ferromagnetic", "kind_of_order_is_decided_in_this_method": false}, "notes_on_the_results": {"notes": ["No value is given. It is a semimetal or a poor metal, with a plasma energy of 0.88 eV and 0.16 states per eV per atom in PBEsol for both spins together, whose few or slow carriers depend too much on the functional and the mesh.", "The run's numbers follow all the same. They may be far off.", "The DFT code relaxed the crystal again in PBEsol, starting from the ground state's magnetic order, where its volume is 2.5% smaller. The moments within its atoms' spheres are 16% below the ground state's, and its net moment is 0.87 μB per formula unit, against the ground state's 0.98. Linear response gave its harmonic phonons and their coupling to each spin's electrons, on a mesh that stands for a supercell 15 Å wide.", "With the spins held as they came out, the Boltzmann equation gives a perfect crystal 264 μΩ cm from phonons at 300 K, as the inverse of its mean conductivity. It is 489 in the plane of a and b, and 138 along c. The mean free path, weighted by the current, is 7.34 nm.", "Carriers, in PBEsol: those of the majority spin have a plasma energy of 0.59 eV and 0.076 states per eV per atom, with λ = 0.14 and λ_tr = 0.14. Those of the minority have a plasma energy of 0.66 eV and 0.081 states per eV per atom, with λ = 0.17 and λ_tr = 0.20. λ_tr counts each collision by how much it turns the current.", "By Ziman's formula, each spin's conductivity goes as its plasma energy squared over λ_tr. If only phonons scatter, and no collision flips a spin, the current's spin polarisation is then +7% in the mean over directions, and runs from −11% to +42% with the direction.", "By Drude's formula, the resistivity is scaled from the plasma energies on the Fermi surface's mesh to the converged ones. On half as many points along each axis of that mesh, it differs by up to 12%. For a spin that carries much of the current, the density of states on the mesh for the Fermi surface is 3% above the converged one, so λ is probably about as much too high. The phonons' own mesh wasn't refined.", "The remaining notes are on the crystal's structure and ground state.", "The magnetic order is undecided, since a rougher run with opposed spins, which are slight within the atomic spheres, ended near or below parallel spins and wasn't followed up. DFT often gives a metal weak moments that the real one lacks, so this one's may not be real.", "The ground state's bands, in r²SCAN+rVV10, touch or overlap only slightly, and that functional can close a real gap."], "on_the_method": {"known_error": "It leaves out magnons and disorder of the spins, and in our tests it gave 0.24 to 0.79 times the measured resistivities of seven magnets that are ordered at 300 K, and Fe's current a polarisation of 21%, against 77% measured in a film (arXiv:2412.20531). Those runs had passed the checks that this one failed."}}, "run_times": {"this_property": ["PBEsol single point (16 atoms, 3×3×3 k-mesh, spin-polarised): 12 s on 4 vCPUs (AMD EPYC).", "PBEsol relaxation, 2 runs (16 atoms, spin-polarised): 10 s (80 k-points, 5 steps) and 19 s (189 k-points, 2 steps) on 16 vCPUs (AMD EPYC).", "PBEsol DFPT electron–phonon coupling with its ground state and Boltzmann resistivity (16 atoms, 4×4×4 k-mesh, 2×2×2 q-mesh, 12×12×12 fine k- and q-mesh, spin-polarised): 41 min on 60 vCPUs (Intel Xeon).", "Together these used 42 vCPU-hours."]}}